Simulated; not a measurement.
{"formula": "CsKCo2Br8", "space_group": "P-1", "property": "band gap", "method": {"name": "HSE06, without phonons or spin–orbit coupling", "program": "dft", "known_error": "In our tests on 44 magnetic insulators of 3d metals, HSE06 missed the measured gap, mostly an edge of absorption, by 0.7 eV on average, and was usually too wide."}, "notes": ["Whether the gap is direct is judged in the zone of the magnetic cell, which is twice as large as the crystal's primitive cell and folds its bands.", "The remaining notes are on the crystal's structure and ground state.", "r²SCAN+U+rVV10 can choose the wrong magnetic order, or give one to a crystal that really has none.", "With a U, an order of the d orbitals can distort a crystal far more than it really does."], "values": {"band_gap_eV": 2.15, "gap_type": "indirect", "least_direct_gap_eV": 2.18, "sizes_of_the_largest_moments_within_atomic_spheres_μB": {"Co": 2.87, "Br": 0.17}}, "structure": {"cell": {"a": 6.881, "b": 6.968, "c": 10.527, "alpha": 90.04, "beta": 109.04, "gamma": 118.63}, "sites": [["Cs", "1a", 0, 0, 0], ["K", "1g", 0, 0.5, 0.5], ["Co", "2i", 0.4933, 0.7479, 0.2293], ["Br", "2i", 0.1113, 0.166, 0.6866], ["Br", "2i", 0.2619, 0.4374, 0.307], ["Br", "2i", 0.3242, 0.6621, 0.9928], ["Br", "2i", 0.4995, 0.0606, 0.3132]], "relaxed_in": "r²SCAN+U+rVV10 (U = 2.3 eV on Co)", "starting_structure": "a calculated one from the Alexandria database"}, "ground_state": {"method": "r²SCAN+U+rVV10", "program": "dft", "energy_above_hull_meV_per_atom": 127, "band_gap_eV": 1.3, "magnetic_order": "antiferromagnetic"}, "notes_on_the_results": {"notes": ["The remaining notes are on the crystal's structure and ground state.", "The crystal's relaxation began in space group R-3 with 12 atoms in the primitive cell, and didn't keep that symmetry."]}, "run_times": {"this_property": ["HSE06 single point with band energies (24 atoms, 12 k-points, bands at 9 k-points, spin-polarised): 3.1 min on 32 vCPUs (Intel Xeon)."]}}